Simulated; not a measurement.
{"material": "amorphous Si₉₃Ca₇ oxide", "family": "silicate glasses and oxynitrides", "design": {"base": "Si", "second": "Ca", "second_percent": 7, "third": null, "third_percent": 0, "fourth": null, "fourth_percent": 0, "nitrogen": 0}, "nominal_atomic_percent": {"Ca": 2.39, "O": 65.87, "Si": 31.74}, "method": "One cell of this glass, which learned potentials quenched from the melt and DFT then relaxed. One cell's values scatter about the glass's. Springs kept the hot anions from pairing. So fast a quench leaves more disorder than a real glass has, and the composition may really crystallise or unmix. VASP then calculated the cells in r²SCAN+rVV10 at one k-point, without spin. A cell counts as relaxed if no force is over 0.15 eV/Å. A learned potential proposes how the ions follow a strain or a field, and directions in which it slides are pinned. That can leave one cell's modulus a fifth too high. The moduli are Voigt's averages, an upper bound. Neighbours are counted within 1.32 times the cation's usual distance to its three nearest anions, and their means are over the cations. The mean bond length averages each kind of bond's median. The formation energy is from the elements' crystals and molecules, whose runs had their own cutoff and k-meshes, with no correction. The electrons' responses are plain r²SCAN's. The spectrum is of independent electrons on a finer mesh, with the empty bands raised by HSE06's shift. Tauc's line is fitted where α is 30,000 to 200,000 per cm, and no gap is given where it ends well below the cells' lowest transitions. The index is at 633 nm, from ε∞ in a finite field, with that spectrum's dispersion.", "check_against_measurements": {"summary": "Against measurements on dense films and bulk glasses of oxides and oxynitrides, this method's mean error, and its root-mean-square error in a change, were: density 1% low and 5% (45 cases); Young's modulus 18% low and 21% (29 cases); index 1% high and 3% (34 cases); dielectric constant κ 3% low and 37% (76 cases); Tauc gap 13% low and 23% (31 cases, and 1 with no value). Over amorphous materials of all sorts, they were 1% high and 2% for 50 bond lengths, and 1% high and 13% for 53 coordination numbers. No formation energy or thermal conductivity was compared.", "properties": {"density": {"bar": "met", "least_change_taken_as_resolved": "12%"}, "Young's modulus": {"bar": "missed, with an error in a change of 21% (23% among films), against a bar of 11% and 64% for predicting no change", "least_change_taken_as_resolved": "26%"}, "refractive index": {"bar": "missed, with an error in a change of 4.1% among films, against a bar of 3.5% and 19% for predicting no change", "least_change_taken_as_resolved": "7%"}, "dielectric constant κ": {"bar": "missed, with an error in a change of 37% (45% among films), against a bar of 15% and 90% for predicting no change", "least_change_taken_as_resolved": "57%"}, "Tauc gap": {"bar": "missed, with an error in a change of 23%, against a bar of 9% and 39% for predicting no change", "least_change_taken_as_resolved": "26%"}, "mean bond length": {"bar": "missed, with an error in a change of 2.7% among films, against a bar of 2% and 22% for predicting no change", "least_change_taken_as_resolved": "4%"}, "mean coordination number": {"bar": "missed, with an error in a change of 13% (15% among films), against a bar of 10% and 69% for predicting no change", "least_change_taken_as_resolved": "17%"}}}, "atoms_in_the_cell": {"Ca": 3, "O": 65, "Si": 31}, "density_g_per_cm3": 2.309, "youngs_modulus_gpa": 69.152, "mean_coordination": 4.118, "mean_bond_length_angstrom": 1.705, "formation_energy_ev_per_atom": -3.007, "bulk_modulus_gpa": 50.839, "shear_modulus_gpa": 27.155, "failures": [], "structure_from_the_learned_potential": {"cubic_cell_side_angstrom": 11.345, "positions_angstrom": {"Ca": [[10.025, 3.311, 1.94], [10.08, 1.272, 5.306], [10.067, 9.684, 7.386]], "O": [[0.783, 5.904, 8.689], [7.726, 5.061, 11.311], [9.762, 5.755, 4.282], [3.986, 8.819, 2.31], [9.776, 5.644, 6.888], [3.764, 3.009, 9.046], [7.425, 1.513, 8.228], [0.833, 1.566, 5.079], [5.035, 10.017, 0.083], [5.507, 11.188, 9.023], [7.163, 6.786, 9.397], [2.53, 0.923, 8.206], [4.351, 0.119, 2.093], [3.337, 0.61, 5.14], [5.833, 5.232, 1.91], [9.8, 0.538, 7.471], [4.986, 1.632, 7.242], [9.398, 3.079, 4.061], [9.558, 2.183, 9.595], [2.693, 7.296, 4.182], [2.168, 4.127, 10.875], [2.538, 1.852, 0.849], [2.213, 10.126, 6.685], [9.39, 10.443, 5.188], [10.572, 8.068, 8.832], [4.974, 8.111, 9.592], [9.279, 2.979, 7.058], [6.545, 10.913, 6.668], [6.182, 8.35, 7.315], [0.178, 0.65, 10.66], [9.288, 7.962, 5.696], [3.135, 10.055, 9.3], [9.459, 1.548, 0.87], [7.273, 11.311, 10.928], [9.719, 5.794, 9.897], [3.324, 4.859, 2.212], [2.302, 9.797, 4.045], [7.459, 7.16, 1.614], [4.637, 4.47, 11.135], [3.393, 5.513, 8.987], [8.204, 4.766, 2.606], [6.452, 9.613, 2.203], [8.809, 8.792, 3.133], [0.355, 6.959, 11.083], [7.035, 9.048, 4.957], [1.486, 8.143, 1.962], [0.005, 3.001, 11.308], [2.461, 5.97, 6.537], [7.817, 4.59, 5.581], [2.603, 7.818, 8.37], [9.672, 10.433, 9.933], [8.516, 9.214, 0.561], [7.47, 9.274, 9.38], [4.82, 2.766, 1.836], [1.499, 5.036, 4.232], [0.349, 7.031, 5.515], [0.634, 10.405, 8.688], [2.857, 2.824, 3.855], [4.519, 9.601, 5.558], [2.764, 8.057, 11.018], [2.811, 2.818, 6.472], [1.083, 3.673, 2.041], [4.894, 1.241, 11.136], [7.884, 4.596, 8.463], [0.569, 9.534, 11.274]], "Si": [[3.522, 2.113, 7.732], [2.248, 6.265, 8.12], [1.28, 8.138, 0.339], [2.158, 10.715, 8.193], [3.098, 10.383, 5.34], [11.007, 6.752, 9.571], [1.504, 3.09, 0.547], [8.24, 10.058, 10.574], [7.33, 5.576, 1.472], [2.598, 8.508, 3.102], [8.641, 4.471, 7.026], [10.347, 1.74, 10.934], [6.145, 0.666, 7.78], [1.776, 6.353, 5.128], [3.414, 8.493, 9.602], [9.039, 1.74, 8.137], [8.712, 4.502, 4.191], [3.51, 4.273, 9.99], [8.646, 9.147, 4.707], [4.944, 9.968, 1.712], [11.285, 10.496, 10.167], [7.776, 8.712, 1.904], [4.634, 4.322, 1.414], [4.106, 1.467, 1.19], [8.135, 5.561, 9.776], [10.143, 6.589, 5.611], [5.677, 11.284, 10.612], [6.427, 8.122, 8.905], [2.352, 1.935, 5.143], [2.225, 4.107, 3.146], [6.028, 9.47, 6.133]]}}, "structure_relaxed_by_dft": {"cubic_cell_side_angstrom": 11.345, "positions_angstrom": {"Ca": [[10.009, 3.288, 1.937], [10.081, 1.269, 5.303], [10.087, 9.683, 7.387]], "O": [[0.778, 5.902, 8.679], [7.726, 5.069, 11.311], [9.762, 5.759, 4.282], [3.982, 8.821, 2.31], [9.776, 5.649, 6.891], [3.733, 3.009, 9.052], [7.437, 1.512, 8.217], [0.832, 1.571, 5.066], [5.046, 10.015, 0.079], [5.506, 11.198, 9.02], [7.175, 6.796, 9.385], [2.531, 0.92, 8.192], [4.349, 0.116, 2.091], [3.333, 0.609, 5.144], [5.833, 5.237, 1.909], [9.816, 0.534, 7.472], [4.989, 1.653, 7.248], [9.417, 3.081, 4.059], [9.56, 2.185, 9.596], [2.7, 7.291, 4.184], [2.151, 4.134, 10.884], [2.537, 1.861, 0.86], [2.221, 10.115, 6.688], [9.401, 10.449, 5.194], [10.589, 8.082, 8.845], [4.974, 8.105, 9.592], [9.296, 2.983, 7.064], [6.528, 10.921, 6.661], [6.177, 8.358, 7.312], [0.18, 0.645, 10.657], [9.296, 7.967, 5.695], [3.14, 10.058, 9.307], [9.449, 1.519, 0.863], [7.276, 11.33, 10.92], [9.72, 5.797, 9.886], [3.314, 4.854, 2.204], [2.292, 9.792, 4.045], [7.467, 7.161, 1.626], [4.629, 4.461, 11.137], [3.389, 5.52, 8.999], [8.2, 4.76, 2.609], [6.454, 9.61, 2.207], [8.822, 8.802, 3.13], [0.361, 6.952, 11.081], [7.046, 9.051, 4.958], [1.48, 8.134, 1.969], [11.338, 2.99, 11.323], [2.473, 5.974, 6.542], [7.821, 4.582, 5.583], [2.588, 7.824, 8.384], [9.67, 10.432, 9.931], [8.508, 9.214, 0.552], [7.458, 9.286, 9.379], [4.826, 2.766, 1.842], [1.502, 5.032, 4.241], [0.355, 7.029, 5.52], [0.639, 10.405, 8.689], [2.858, 2.82, 3.848], [4.519, 9.598, 5.542], [2.77, 8.059, 11.031], [2.804, 2.822, 6.465], [1.067, 3.674, 2.052], [4.881, 1.242, 11.134], [7.881, 4.597, 8.461], [0.574, 9.529, 11.275]], "Si": [[3.516, 2.121, 7.73], [2.249, 6.267, 8.122], [1.282, 8.132, 0.345], [2.162, 10.712, 8.195], [3.096, 10.378, 5.336], [11.012, 6.749, 9.571], [1.493, 3.092, 0.557], [8.235, 10.067, 10.57], [7.331, 5.579, 1.475], [2.597, 8.502, 3.102], [8.645, 4.471, 7.028], [10.344, 1.727, 10.931], [6.145, 0.676, 7.776], [1.784, 6.35, 5.133], [3.415, 8.493, 9.611], [9.051, 1.738, 8.137], [8.717, 4.501, 4.19], [3.496, 4.275, 9.997], [8.655, 9.152, 4.705], [4.947, 9.966, 1.711], [11.285, 10.486, 10.166], [7.782, 8.716, 1.904], [4.634, 4.322, 1.417], [4.105, 1.468, 1.196], [8.135, 5.563, 9.774], [10.147, 6.592, 5.613], [5.676, 11.293, 10.61], [6.425, 8.128, 8.9], [2.353, 1.936, 5.139], [2.219, 4.105, 3.147], [6.027, 9.473, 6.125]]}}, "run_times": ["melt and quench on the learned potential PET-MAD-S 1.6 (with VASP's single points, to correct its pressure), 6 runs (99 to 100 atoms): 4,187 to 6,461 s each on 4 vCPUs (AMD EPYC).", "r²SCAN+rVV10 relaxation in VASP, 6 runs (99 to 100 atoms): 210 to 3,032 s each on 16 vCPUs (AMD EPYC, Intel Xeon).", "r²SCAN response to a field in VASP, 4 runs (99 to 100 atoms): 1,229 to 2,000 s each on 16 vCPUs (AMD EPYC).", "r²SCAN+rVV10 force constants in VASP, 4 runs (99 to 100 atoms): 457 to 824 s each on 16 vCPUs (AMD EPYC, Intel Xeon).", "r²SCAN+rVV10 elastic constants in VASP, 6 runs (99 to 100 atoms): 604 to 883 s each on 16 vCPUs (AMD EPYC, Intel Xeon).", "HSE06 levels in VASP, 4 runs (99 to 100 atoms): 126 to 223 s each on 16 vCPUs (AMD EPYC).", "r²SCAN optical spectrum in VASP, 4 runs (99 to 100 atoms): 479 to 853 s each on 16 vCPUs (AMD EPYC, Intel Xeon).", "r²SCAN response to a field in VASP (again, by damped steps, as the Born charges had missed their sum rule), 2 runs (99 to 100 atoms): 2,110 to 2,355 s each on 16 vCPUs (AMD EPYC)."]}